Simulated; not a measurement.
{"formula": "Ca3Cu2Zn2Si4", "space_group": "Immm", "property": "relaxed structure and formation energy", "method": {"name": "r²SCAN", "program": "dft", "known_error": "On alloys and other crystals with few anions or none in our tests, it missed measured formation enthalpies by 0.05 eV per atom and volumes by 1.5% on average. Its competing phases and elements may have used any of our builds. Put on one zero, their energies agreed within 0.13 meV per atom in nine of ten, but about one magnetic run in fifty ended in another state."}, "notes": ["A learned potential took the relaxation's first steps, and DFT finished it. No distortion of lower symmetry was looked for, except any that an order of spins or orbitals brings, so the crystal may be unstable against one.", "The hull is built from a list of measured and predicted phases of these elements, in the same method. Most of those were relaxed by a learned potential and then loosely by DFT, which in a few left the potential's cell as it was.", "In our tests the cohesive energies of 22 transition metals missed by 0.4 eV per atom on average, and a compound carries its elements' errors in proportion.", "The states at the Fermi level are averaged over about 0.1 eV.", "A label such as Ca1 counts that element's sites, in the structure's order.", "The formation energy is relative to fcc Ca, fcc Cu, hcp Zn and diamond Si.", "Our list of phases has no other structure of this formula, so none was compared."], "structure": {"cell": {"a": 4.074, "b": 4.125, "c": 24.583}, "sites": [["Ca", "2a", 0, 0, 0], ["Ca", "4j", 0.5, 0, 0.1448], ["Cu", "4j", 0.5, 0, 0.4056], ["Zn", "4i", 0, 0, 0.2501], ["Si", "4i", 0, 0, 0.4523], ["Si", "4j", 0.5, 0, 0.3109]], "relaxed_in": "r²SCAN", "before_relaxation": {"source": "a calculated one from the Open Quantum Materials Database", "space_group": "Immm", "cell": {"a": 4.1, "b": 4.119, "c": 24.771}, "sites": [["Ca", "2a", 0, 0, 0], ["Ca", "4j", 0.5, 0, 0.1445], ["Cu", "4j", 0.5, 0, 0.4059], ["Zn", "4i", 0, 0, 0.2501], ["Si", "4i", 0, 0, 0.4526], ["Si", "4j", 0.5, 0, 0.3115]]}}, "values": {"formation_energy_eV_per_atom": -0.445, "energy_above_hull_meV_per_atom": 41, "cohesive_energy_eV_per_atom": 3.69, "band_gap_eV": 0.0, "states_at_fermi_level_per_eV_per_atom": 0.3, "unenhanced_sommerfeld_coefficient_mJ_per_K2_per_mol_of_atoms": 0.7, "density_g_per_cm3": 3.94, "volume_Å3_per_atom": 18.78, "magnetic_order": "none", "dimensions_of_bonding": 3, "is_polar": false, "nearest_neighbours_Å": {"Cu–Si": 2.33, "Zn–Si": 2.53, "Ca–Cu": 3.1, "Ca–Si": 3.1}, "neighbours": {"Ca1": "4 Cu at 3.10 Å and 8 Si at 3.13 Å", "Ca2": "6 Si (4 at 3.10 and 2 at 3.15 Å), 4 Cu at 3.15 Å and 4 Zn (2 at 3.29 and 2 at 3.31 Å)", "Cu": "3 Si (1 at 2.33 and 2 at 2.34 Å) and 6 Ca (2 at 3.10 and 4 at 3.15 Å)", "Zn": "4 Si (2 at 2.53 and 2 at 2.55 Å), 4 Zn at 2.90 Å and 4 Ca (2 at 3.29 and 2 at 3.31 Å)", "Si1": "2 Cu at 2.34 Å, 1 Si at 2.35 Å and 6 Ca (4 at 3.13 and 2 at 3.15 Å)", "Si2": "1 Cu at 2.33 Å, 4 Zn (2 at 2.53 and 2 at 2.55 Å) and 4 Ca at 3.10 Å"}, "lowest_mixture_of_other_formulas": [{"formula": "CaZnSi", "space_group": "P6_3/mmc", "share_of_atoms": 0.545, "formation_energy_eV_per_atom": -0.53, "structure_is_from": "the Materials Project"}, {"formula": "CaCu2Si2", "space_group": "I4/mmm", "share_of_atoms": 0.455, "formation_energy_eV_per_atom": -0.432, "structure_is_from": "the Materials Project"}], "energy_above_that_mixture_meV_per_atom": 41}, "notes_on_the_results": {"notes": ["No lower state came from starting with parallel spins.", "Its electrons could fill whole bands, but these overlap the next by at least 1.62 eV."]}, "run_times": {"relaxation_and_ground_state": ["The learned potential PET-MAD, first guess at the structure, which DFT may not use (11 atoms): 17 s on 4 vCPUs (AMD EPYC).", "r²SCAN single point, 4 runs (11 atoms): from 11 s (144 k-points, light settings) to 24 s (144 k-points, spin-polarised, light settings) on 4 vCPUs (AMD EPYC), summing to 75 s.", "r²SCAN single point (11 atoms, 560 k-points): 11 s on 16 vCPUs (AMD EPYC).", "r²SCAN relaxation (11 atoms, 200 k-points, 5 steps): 13 s on 16 vCPUs (AMD EPYC).", "r²SCAN single point with band energies (11 atoms, 200 k-points, bands at 186 k-points): 17 s on 16 vCPUs (AMD EPYC).", "Together these used 17 vCPU-minutes."]}}